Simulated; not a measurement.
{"material": "amorphous Zr₇₂Si₂₈ oxide", "family": "amorphous high-κ oxides", "design": {"base": "Zr", "second": "Si", "second_percent": 28, "third": null, "third_percent": 0, "fourth": null, "fourth_percent": 0, "nitrogen": 0}, "nominal_atomic_percent": {"O": 66.67, "Si": 9.33, "Zr": 24.0}, "method": "One cell of this glass, which learned potentials quenched from the melt and DFT then relaxed. One cell's values scatter about the glass's. Springs kept the hot anions from pairing. So fast a quench leaves more disorder than a real glass has, and the composition may really crystallise or unmix. VASP then calculated the cells in r²SCAN+rVV10 at one k-point, without spin. A cell counts as relaxed if no force is over 0.15 eV/Å. A learned potential proposes how the ions follow a strain or a field, and directions in which it slides are pinned. That can leave one cell's modulus a fifth too high. The moduli are Voigt's averages, an upper bound. Neighbours are counted within 1.32 times the cation's usual distance to its three nearest anions, and their means are over the cations. The mean bond length averages each kind of bond's median. The formation energy is from the elements' crystals and molecules, whose runs had their own cutoff and k-meshes, with no correction. The electrons' responses are plain r²SCAN's. The spectrum is of independent electrons on a finer mesh, with the empty bands raised by HSE06's shift. Tauc's line is fitted where α is 30,000 to 200,000 per cm, and no gap is given where it ends well below the cells' lowest transitions. The index is at 633 nm, from ε∞ in a finite field, with that spectrum's dispersion.", "check_against_measurements": {"summary": "Against measurements on dense films and bulk glasses of oxides and oxynitrides, this method's mean error, and its root-mean-square error in a change, were: density 1% low and 5% (45 cases); Young's modulus 18% low and 21% (29 cases); index 1% high and 3% (34 cases); dielectric constant κ 3% low and 37% (76 cases); Tauc gap 13% low and 23% (31 cases, and 1 with no value). Over amorphous materials of all sorts, they were 1% high and 2% for 50 bond lengths, and 1% high and 13% for 53 coordination numbers. No formation energy or thermal conductivity was compared.", "properties": {"density": {"bar": "met", "least_change_taken_as_resolved": "12%"}, "Young's modulus": {"bar": "missed, with an error in a change of 21% (23% among films), against a bar of 11% and 64% for predicting no change", "least_change_taken_as_resolved": "26%"}, "refractive index": {"bar": "missed, with an error in a change of 4.1% among films, against a bar of 3.5% and 19% for predicting no change", "least_change_taken_as_resolved": "7%"}, "dielectric constant κ": {"bar": "missed, with an error in a change of 37% (45% among films), against a bar of 15% and 90% for predicting no change", "least_change_taken_as_resolved": "57%"}, "Tauc gap": {"bar": "missed, with an error in a change of 23%, against a bar of 9% and 39% for predicting no change", "least_change_taken_as_resolved": "26%"}, "mean bond length": {"bar": "missed, with an error in a change of 2.7% among films, against a bar of 2% and 22% for predicting no change", "least_change_taken_as_resolved": "4%"}, "mean coordination number": {"bar": "missed, with an error in a change of 13% (15% among films), against a bar of 10% and 69% for predicting no change", "least_change_taken_as_resolved": "17%"}}}, "known_limit": "In the comparison with measurements, five of nine films with much La or Zr had a calculated κ of 1.6 to 1.8 times the measured one, though two of LaLuO₃ had a third too little. So a rise in κ that comes from adding either may not be real.", "atoms_in_the_cell": {"O": 68, "Si": 10, "Zr": 24}, "density_g_per_cm3": 4.616, "youngs_modulus_gpa": 110.059, "mean_coordination": 5.765, "mean_bond_length_angstrom": 2.042, "formation_energy_ev_per_atom": -3.422, "bulk_modulus_gpa": 99.236, "shear_modulus_gpa": 41.843, "failures": [], "structure_from_the_learned_potential": {"cubic_cell_side_angstrom": 10.848, "positions_angstrom": {"O": [[3.383, 3.011, 3.153], [4.658, 2.526, 6.089], [3.034, 6.737, 4.659], [7.608, 7.977, 5.6], [5.414, 4.939, 4.22], [8.488, 1.483, 9.191], [3.221, 5.389, 8.977], [3.955, 5.205, 6.456], [8.82, 1.606, 2.532], [5.955, 2.066, 9.761], [5.935, 3.269, 1.726], [9.336, 4.206, 8.216], [8.513, 6.716, 7.73], [3.396, 2.85, 9.745], [10.357, 9.522, 7.865], [3.204, 5.434, 2.457], [5.079, 5.039, 0.241], [9.039, 7.322, 3.399], [7.762, 3.096, 0.197], [10.582, 1.775, 6.736], [4.22, 7.798, 8.88], [7.164, 0.769, 0.777], [5.999, 0.534, 5.572], [7.184, 8.905, 1.741], [0.764, 6.344, 3.473], [7.964, 4.667, 3.068], [8.177, 10.566, 6.725], [9.423, 8.087, 10.044], [4.631, 1.533, 0.814], [1.108, 8.899, 9.827], [0.176, 6.946, 8.496], [1.702, 8.742, 4.103], [0.322, 0.299, 3.886], [6.896, 2.848, 4.547], [0.38, 8.409, 1.605], [10.632, 4.154, 2.195], [7.71, 5.314, 5.517], [7.308, 5.275, 9.727], [2.226, 10.328, 2.231], [10.377, 3.267, 10.596], [7.272, 2.416, 7.018], [1.829, 3.674, 0.665], [8.802, 6.16, 0.758], [5.064, 10.787, 7.946], [10.195, 3.418, 4.629], [1.281, 3.524, 8.362], [6.649, 8.984, 8.791], [2.777, 0.229, 4.7], [5.542, 0.089, 2.944], [4.472, 8.505, 2.125], [0.407, 5.707, 10.667], [9.493, 10.24, 0.936], [10.803, 0.679, 9.76], [8.508, 9.83, 3.983], [10.238, 8.43, 5.46], [2.646, 7.241, 0.523], [2.976, 1.389, 7.763], [2.201, 7.574, 7.119], [5.488, 4.087, 8.268], [5.824, 7.608, 10.804], [5.989, 6.784, 7.149], [2.464, 0.475, 10.606], [2.007, 3.753, 5.878], [4.752, 9.955, 10.544], [10.621, 5.653, 5.755], [6.295, 6.494, 2.222], [0.371, 1.416, 1.29], [4.654, 9.154, 5.98]], "Si": [[10.613, 8.468, 8.982], [6.921, 4.455, 4.31], [5.885, 7.88, 1.598], [7.485, 6.591, 6.541], [8.893, 8.423, 4.615], [1.687, 10.32, 3.823], [6.281, 2.138, 0.545], [0.338, 4.342, 0.681], [6.255, 2.121, 5.832], [5.351, 8.715, 9.677]], "Zr": [[4.163, 10.575, 1.629], [7.052, 5.005, 1.093], [4.021, 7.259, 6.402], [4.213, 0.971, 9.481], [5.265, 5.777, 9.236], [9.262, 8.116, 1.318], [0.978, 7.273, 5.502], [9.902, 5.301, 3.813], [3.981, 0.47, 6.229], [3.319, 3.651, 7.65], [9.598, 0.508, 7.805], [1.39, 2.249, 9.971], [2.073, 6.921, 9.549], [7.425, 3.279, 8.782], [10.584, 2.048, 3.177], [9.325, 5.909, 9.418], [3.801, 3.748, 1.376], [3.453, 4.577, 4.46], [6.52, 9.647, 6.896], [9.224, 1.458, 0.251], [2.335, 7.282, 2.497], [0.769, 10.251, 0.59], [7.465, 10.827, 2.648], [0.058, 3.709, 6.693]]}}, "structure_relaxed_by_dft": {"cubic_cell_side_angstrom": 10.858, "positions_angstrom": {"O": [[3.385, 3.024, 3.166], [4.661, 2.513, 6.102], [3.042, 6.758, 4.671], [7.612, 7.988, 5.612], [5.414, 4.937, 4.223], [8.501, 1.489, 9.195], [3.232, 5.39, 8.983], [3.96, 5.209, 6.463], [8.816, 1.609, 2.533], [5.965, 2.073, 9.772], [5.932, 3.27, 1.73], [9.345, 4.206, 8.226], [8.538, 6.716, 7.733], [3.401, 2.852, 9.749], [10.404, 9.536, 7.858], [3.2, 5.449, 2.457], [5.088, 5.044, 0.243], [9.041, 7.33, 3.399], [7.768, 3.097, 0.203], [10.585, 1.784, 6.724], [4.234, 7.803, 8.886], [7.172, 0.764, 0.778], [6.015, 0.523, 5.565], [7.185, 8.92, 1.749], [0.766, 6.348, 3.483], [7.968, 4.673, 3.063], [8.206, 10.58, 6.741], [9.433, 8.094, 10.042], [4.64, 1.526, 0.804], [1.104, 8.898, 9.841], [0.178, 6.945, 8.497], [1.688, 8.747, 4.104], [0.312, 0.3, 3.9], [6.909, 2.853, 4.554], [0.371, 8.418, 1.604], [10.646, 4.159, 2.198], [7.72, 5.326, 5.513], [7.314, 5.28, 9.735], [2.206, 10.342, 2.237], [10.383, 3.274, 10.606], [7.267, 2.411, 7.026], [1.838, 3.673, 0.655], [8.816, 6.163, 0.758], [5.107, 10.829, 7.957], [10.192, 3.431, 4.628], [1.282, 3.521, 8.365], [6.661, 8.987, 8.798], [2.783, 0.216, 4.709], [5.529, 0.107, 2.937], [4.477, 8.528, 2.124], [0.417, 5.714, 10.677], [9.501, 10.246, 0.924], [10.816, 0.678, 9.767], [8.511, 9.84, 3.983], [10.241, 8.429, 5.468], [2.654, 7.267, 0.52], [2.977, 1.377, 7.784], [2.208, 7.565, 7.134], [5.492, 4.084, 8.275], [5.832, 7.614, 10.818], [6.002, 6.766, 7.167], [2.465, 0.472, 10.627], [2.007, 3.767, 5.876], [4.757, 9.966, 10.546], [10.622, 5.662, 5.759], [6.294, 6.497, 2.228], [0.363, 1.419, 1.293], [4.654, 9.17, 6.017]], "Si": [[10.626, 8.47, 8.977], [6.925, 4.462, 4.308], [5.891, 7.89, 1.608], [7.497, 6.597, 6.551], [8.897, 8.432, 4.618], [1.678, 10.329, 3.832], [6.285, 2.137, 0.551], [0.344, 4.342, 0.683], [6.257, 2.117, 5.832], [5.36, 8.723, 9.689]], "Zr": [[4.145, 10.588, 1.63], [7.061, 5.01, 1.096], [4.033, 7.263, 6.412], [4.221, 0.974, 9.495], [5.275, 5.78, 9.243], [9.264, 8.129, 1.312], [0.978, 7.279, 5.515], [9.909, 5.311, 3.812], [3.987, 0.454, 6.243], [3.33, 3.649, 7.656], [9.632, 0.512, 7.819], [1.396, 2.246, 9.972], [2.078, 6.921, 9.559], [7.425, 3.278, 8.788], [10.578, 2.05, 3.182], [9.342, 5.903, 9.426], [3.804, 3.767, 1.386], [3.444, 4.592, 4.475], [6.543, 9.67, 6.911], [9.228, 1.455, 0.249], [2.327, 7.298, 2.498], [0.764, 10.262, 0.586], [7.457, 10.85, 2.661], [0.056, 3.72, 6.694]]}}, "run_times": ["melt and quench on the learned potential PET-MAD-S 1.6, 6 runs (99 to 102 atoms): 7,022 to 9,393 s each on 4 vCPUs (AMD EPYC).", "r²SCAN+rVV10 relaxation in VASP, 6 runs (99 to 102 atoms): 268 to 1,523 s each on 16 vCPUs (AMD EPYC, Intel Xeon).", "r²SCAN response to a field in VASP, 4 runs (99 to 102 atoms): 900 to 1,843 s each on 16 vCPUs (AMD EPYC, Intel Xeon).", "r²SCAN+rVV10 force constants in VASP, 4 runs (99 to 102 atoms): 480 to 949 s each on 16 vCPUs (AMD EPYC, Intel Xeon).", "r²SCAN+rVV10 elastic constants in VASP, 5 runs (99 to 102 atoms): 573 to 1,002 s each on 16 vCPUs (AMD EPYC, Intel Xeon).", "HSE06 levels in VASP, 4 runs (99 to 102 atoms): 147 to 242 s each on 16 vCPUs (Intel Xeon).", "r²SCAN optical spectrum in VASP, 4 runs (99 to 102 atoms): 529 to 1,026 s each on 16 vCPUs (AMD EPYC, Intel Xeon).", "r²SCAN+rVV10 elastic constants in VASP, with no result: 1,615 s on 16 vCPUs (AMD EPYC).", "r²SCAN response to a field in VASP (again, by damped steps, as the Born charges had missed their sum rule) (99 atoms): 1,563 s on 16 vCPUs (Intel Xeon)."]}